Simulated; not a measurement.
{"material": "amorphous SiO₂/largely crystalline HfO₂ with an oxide layer of 50% Sn and 50% Sr", "family": "dipole layers between amorphous silica and largely crystalline hafnia", "design": {"dopant": "Sr", "codopant": "Sn", "share": 50}, "added_cations_1e14_per_cm2": {"Sn": 3.63, "Sr": 3.63}, "method": "Learned potentials made this structure. NEP89 quenched the two films, and PET-MAD relaxed them, and then, with every mass set to 25 u, melted the middle of the stack at 5000 K, held it at 3200 K for 4.5 ps, cooled it to 1400 K in 9 ps and then to 100 K, and relaxed it. r²SCAN at 500 eV (PAW, Γ point, dipole correction) then relaxed it for up to 12 steps, towards 0.12 eV/Å. Atoms tagged 0 stayed where the potentials put them, and those tagged 2 moved as one body. The undoped stacks' and crystalline oxides' values were calculated beforehand in the DFT code, with the same PAW files. A threshold shift is the vacuum step of a blank, which is the same stack with a layer of HfO₂, less this stack's.", "check_against_measurements": "This method missed its check: for six elements, differences between mean shifts were 0.32 V off, where 0.25 was allowed and predicting no change gives 0.44. That supports a large change's direction, and not its size. The other quantities are unchecked. No measured shift was compared for Sn. Measured with Sr alone, in other stacks: the most negative of five caps of unknown dose (Kirsch et al., Applied Physics Letters, 2008), whose shifts were 0.25 to 0.6 V in size (Sivasubramani et al., VLSI Symposium 2007).", "limits": "There is no silicon channel, gate metal or fixed charge, and the layer was put at the interface by hand. The potentials have no explicit long-range electrostatics. PET-MAD's energies favour large dipoles more than r²SCAN's do, so it probably exaggerates differences between layers. The slab's free faces can set its gap. The melt's height is fixed by an assumed volume for each oxide, which the added thickness mostly repeats.", "note": "This is one small glass. Its step scatters from glass to glass by 0.6 to 1.2 V, depending on the layer, so only the mean of many is a prediction. A state's shares are as the DFT code divides it among the atoms, and another division would give other shares.", "zero_of_the_shifts": "The blank only adds HfO₂ to HfO₂, which should shift nothing, yet its vacuum step lies 0.26 ± 0.05 V from that of the stack with no layer, for an unknown cause. So the zero of these shifts is unsure by about that much, and those from the blank were mostly more negative than the measured ones.", "threshold_shift_of_all_cells_V": {"mean": -0.624, "standard_error": 0.077, "cells": 123, "mean_from_the_stack_with_no_layer": -0.378}, "r2SCAN": {"vacuum_step_hafnia_less_silica_eV": -1.715, "slab_gap_eV": 3.467, "highest_filled_state_shares": {"O": 0.96, "Si": 0.01, "Hf": 0.0, "Sn": 0.01, "Sr": 0.02}, "lowest_empty_state_shares": {"O": 0.6, "Si": 0.03, "Hf": 0.05, "Sn": 0.28, "Sr": 0.04}, "threshold_shift_V": 0.739, "largest_force_left_eV_per_angstrom": 0.116, "dopants": {"Sn": {"effective_coordination_number": 5.04, "oxygen_bond_angstrom": 2.046, "share_of_its_oxygens_on_Si": 0.53, "share_of_its_oxygens_on_Hf": 0.37}, "Sr": {"effective_coordination_number": 5.48, "oxygen_bond_angstrom": 2.536, "share_of_its_oxygens_on_Si": 0.39, "share_of_its_oxygens_on_Hf": 0.56}}, "Si_O_Si_bridges": 41, "oxygens_on_one_Si": 14, "O_O_bonds": 0}, "structure_from_the_learned_potentials": {"cell_angstrom": [10.5, 10.5, 29.0], "elements": "O O O O O O Si O Si Si Si O O O O O Si Si Si O O O O O O Si Si Si O O O Si O O O O Si O O O O Si O O O O Si Si O O Si Si O O Si O O O O O Si Si Si Si O O O Si O O O Si O O Hf O O Hf O Hf O O O Hf O Hf O O O O Hf O Hf Hf Hf Hf O O O O O O Hf O O O Hf O Hf O O O O Hf O O Hf Hf O O O Hf O O Hf O Hf O O O Hf Hf O O O Hf Hf O O O O Hf O O O O O Sn Sr Sn Sn O O Sn Sr Sr O Sr O O O O O O", "tags": "10111001101101000101001001100010000101111001000010001111001111100101010121112212222122111221211121121122211112112222121221122112211122122111222111111111111111111111", "positions_angstrom": [[8.033, 2.786, 9.637], [5.072, 6.774, 6.464], [4.676, 6.943, 9.866], [8.211, 4.055, 11.818], [2.09, 6.508, 12.292], [7.881, 7.636, 6.127], [1.552, 8.604, 6.47], [7.124, 7.559, 10.91], [3.3, 5.954, 9.665], [4.148, 9.952, 6.302], [7.213, 0.273, 11.594], [0.898, 8.797, 12.632], [2.979, 3.093, 6.372], [3.639, 1.705, 13.077], [3.766, 5.393, 8.194], [9.77, 1.144, 8.559], [4.413, 2.364, 6.603], [7.092, 7.862, 12.513], [8.202, 1.289, 8.963], [3.51, 4.897, 10.871], [1.189, 4.68, 7.953], [5.832, 3.13, 6.295], [3.04, 9.918, 12.025], [2.469, 7.542, 7.334], [9.342, 5.638, 5.406], [1.512, 7.499, 13.411], [4.025, 0.736, 11.831], [9.357, 4.074, 5.853], [6.7, 7.83, 8.319], [0.802, 9.751, 7.333], [1.635, 6.348, 9.621], [0.252, 5.694, 8.814], [4.373, 0.968, 5.755], [9.897, 6.681, 7.814], [2.63, 5.498, 5.871], [7.015, 5.349, 9.669], [3.447, 0.871, 8.756], [9.847, 2.958, 13.76], [0.881, 9.944, 10.064], [7.371, 2.744, 14.14], [8.199, 7.292, 13.524], [7.42, 2.819, 6.575], [1.883, 1.278, 8.573], [2.774, 7.721, 14.496], [0.444, 3.66, 5.765], [4.423, 2.023, 8.191], [1.805, 4.212, 6.497], [0.62, 0.262, 8.572], [7.481, 9.479, 12.526], [3.784, 10.035, 7.895], [9.432, 7.019, 6.274], [6.34, 7.835, 6.741], [5.64, 0.558, 11.921], [9.679, 4.981, 9.798], [6.324, 6.882, 9.668], [1.79, 3.907, 12.539], [8.34, 2.939, 5.167], [7.462, 1.465, 7.508], [3.965, 5.206, 13.568], [3.73, 1.061, 10.311], [5.012, 8.451, 19.183], [8.214, 4.318, 10.172], [2.864, 5.078, 12.355], [3.541, 6.37, 6.919], [8.438, 3.956, 7.251], [7.544, 0.195, 9.976], [2.795, 9.296, 5.597], [8.423, 2.82, 12.876], [5.598, 9.187, 6.177], [0.883, 0.976, 12.176], [0.24, 7.899, 5.73], [1.382, 10.037, 11.654], [7.61, 3.174, 21.815], [5.815, 3.204, 18.059], [1.98, 6.595, 19.632], [8.726, 8.423, 20.106], [7.609, 10.176, 21.816], [3.771, 1.421, 22.312], [8.458, 6.57, 18.233], [1.106, 6.67, 23.407], [7.653, 1.423, 23.772], [10.138, 6.672, 22.013], [10.137, 3.172, 22.015], [7.224, 3.225, 19.652], [2.4, 4.92, 23.783], [1.106, 3.17, 23.408], [3.567, 8.444, 19.945], [9.04, 1.55, 16.343], [0.992, 8.416, 19.808], [7.653, 4.922, 23.77], [6.36, 3.169, 23.402], [0.785, 2.703, 17.841], [9.023, 4.921, 22.3], [2.039, 3.104, 19.72], [4.652, 1.466, 18.381], [7.249, 10.218, 19.777], [10.46, 1.42, 23.828], [8.658, 4.943, 20.203], [0.87, 4.802, 19.737], [5.214, 1.419, 23.833], [4.698, 5.424, 16.167], [3.04, 6.277, 18.038], [1.106, 10.169, 23.408], [10.459, 4.921, 23.829], [2.36, 6.674, 21.826], [6.178, 1.437, 19.811], [9.795, 5.03, 18.432], [6.144, 4.969, 19.782], [9.742, 1.36, 18.318], [10.136, 10.17, 22.017], [7.763, 5.074, 15.284], [3.484, 1.479, 20.161], [4.884, 10.17, 22.02], [6.36, 6.669, 23.401], [2.401, 1.424, 23.784], [5.213, 8.419, 23.833], [4.636, 5.03, 18.288], [9.023, 1.421, 22.3], [0.498, 6.698, 18.081], [2.358, 3.175, 21.825], [7.611, 6.674, 21.815], [7.25, 6.664, 19.792], [5.476, 8.52, 15.515], [2.401, 8.422, 23.782], [3.773, 8.42, 22.31], [1.606, 0.827, 15.046], [9.83, 8.39, 18.341], [5.213, 4.92, 23.833], [7.652, 8.422, 23.77], [8.663, 1.392, 20.088], [1.885, 10.263, 19.659], [2.236, 1.897, 16.594], [10.459, 8.419, 23.83], [4.884, 3.17, 22.02], [3.459, 4.893, 20.149], [6.36, 10.169, 23.402], [9.024, 8.42, 22.3], [5.408, 9.88, 18.471], [8.3, 10.112, 18.101], [5.502, 7.052, 18.501], [4.885, 6.669, 22.018], [3.771, 4.92, 22.312], [2.358, 10.176, 21.826], [3.295, 3.225, 18.094], [0.353, 10.17, 18.134], [8.63, 3.311, 18.194], [9.241, 8.166, 16.291], [1.528, 2.259, 13.562], [7.596, 9.831, 15.731], [4.779, 6.855, 14.689], [9.09, 6.552, 15.147], [0.833, 1.437, 19.995], [2.832, 0.38, 17.991], [8.803, 3.36, 15.61], [1.945, 5.604, 15.99], [3.672, 10.004, 14.784], [4.325, 1.469, 16.301], [5.015, 3.323, 14.778], [2.302, 3.336, 15.207], [6.2, 8.466, 20.328], [8.236, 1.406, 12.116], [5.601, 7.455, 12.971], [0.422, 6.715, 14.334], [10.079, 4.842, 16.336]]}, "structure_after_r2SCAN": {"cell_angstrom": [10.5, 10.5, 29.0], "elements": "O O O O O O Si O Si Si Si O O O O O Si Si Si O O O O O O Si Si Si O O O Si O O O O Si O O O O Si O O O O Si Si O O Si Si O O Si O O O O O Si Si Si Si O O O Si O O O Si O O Hf O O Hf O Hf O O O Hf O Hf O O O O Hf O Hf Hf Hf Hf O O O O O O Hf O O O Hf O Hf O O O O Hf O O Hf Hf O O O Hf O O Hf O Hf O O O Hf Hf O O O Hf Hf O O O O Hf O O O O O Sn Sr Sn Sn O O Sn Sr Sr O Sr O O O O O O", "tags": "10111001101101000101001001100010000101111001000010001111001111100101010121112212222122111221211121121122211112112222121221122112211122122111222111111111111111111111", "positions_angstrom": [[8.042, 2.796, 9.607], [5.072, 6.774, 6.464], [4.63, 6.988, 9.818], [8.042, 4.136, 11.726], [1.799, 6.637, 12.169], [7.881, 7.636, 6.127], [1.552, 8.604, 6.47], [7.058, 7.56, 10.849], [3.264, 6.005, 9.629], [4.148, 9.952, 6.302], [7.027, 0.362, 11.572], [0.649, 8.949, 12.577], [2.979, 3.093, 6.372], [3.385, 1.886, 12.998], [3.766, 5.393, 8.194], [9.77, 1.144, 8.559], [4.413, 2.364, 6.603], [6.88, 7.899, 12.414], [8.202, 1.289, 8.963], [3.396, 4.988, 10.868], [1.189, 4.68, 7.953], [5.832, 3.13, 6.295], [2.861, 10.038, 12.089], [2.469, 7.542, 7.334], [9.342, 5.638, 5.406], [1.222, 7.612, 13.305], [3.865, 0.847, 11.861], [9.357, 4.074, 5.853], [6.7, 7.83, 8.319], [0.802, 9.751, 7.333], [1.613, 6.398, 9.566], [0.252, 5.694, 8.814], [4.373, 0.968, 5.755], [9.897, 6.681, 7.814], [2.63, 5.498, 5.871], [6.959, 5.352, 9.562], [3.447, 0.871, 8.756], [9.582, 3.085, 13.695], [0.837, 9.928, 10.022], [7.072, 2.915, 13.999], [7.997, 7.389, 13.422], [7.42, 2.819, 6.575], [1.883, 1.278, 8.573], [2.481, 7.832, 14.384], [0.444, 3.66, 5.765], [4.423, 2.023, 8.191], [1.805, 4.212, 6.497], [0.62, 0.262, 8.572], [7.214, 9.528, 12.466], [3.784, 10.035, 7.895], [9.432, 7.019, 6.274], [6.34, 7.835, 6.741], [5.488, 0.724, 11.99], [9.652, 4.992, 9.778], [6.275, 6.876, 9.617], [1.477, 4.041, 12.33], [8.34, 2.939, 5.167], [7.462, 1.465, 7.508], [3.598, 5.348, 13.516], [3.699, 1.015, 10.3], [4.527, 8.671, 18.947], [8.167, 4.348, 10.092], [2.57, 5.206, 12.253], [3.541, 6.37, 6.919], [8.438, 3.956, 7.251], [7.44, 0.254, 9.975], [2.795, 9.296, 5.597], [8.192, 2.924, 12.799], [5.598, 9.187, 6.177], [0.692, 1.11, 11.979], [0.24, 7.899, 5.73], [1.229, 10.14, 11.613], [7.082, 3.396, 21.55], [5.356, 3.408, 17.817], [1.499, 6.812, 19.386], [8.214, 8.638, 19.854], [7.081, 10.397, 21.551], [3.243, 1.642, 22.048], [7.993, 6.792, 17.972], [0.578, 6.892, 23.143], [7.125, 1.644, 23.508], [9.61, 6.894, 21.749], [9.609, 3.393, 21.751], [6.75, 3.437, 19.376], [1.872, 5.142, 23.519], [0.578, 3.392, 23.143], [3.074, 8.665, 19.691], [8.638, 1.696, 16.123], [0.496, 8.637, 19.579], [7.125, 5.144, 23.506], [5.832, 3.391, 23.137], [0.322, 2.901, 17.608], [8.495, 5.143, 22.035], [1.543, 3.315, 19.469], [4.187, 1.674, 18.161], [6.762, 10.424, 19.507], [9.932, 1.642, 23.563], [8.162, 5.145, 19.932], [0.383, 5.009, 19.51], [4.686, 1.641, 23.569], [4.347, 5.614, 16.021], [2.594, 6.514, 17.818], [0.578, 10.391, 23.143], [9.931, 5.143, 23.565], [1.832, 6.895, 21.562], [5.7, 1.651, 19.576], [9.336, 5.257, 18.212], [5.668, 5.184, 19.542], [9.283, 1.535, 18.086], [9.608, 10.392, 21.752], [7.376, 5.264, 15.2], [2.975, 1.693, 19.906], [4.356, 10.392, 21.756], [5.832, 6.891, 23.136], [1.872, 1.645, 23.52], [4.685, 8.641, 23.568], [4.177, 5.237, 18.078], [8.495, 1.642, 22.036], [0.032, 6.906, 17.869], [1.83, 3.396, 21.56], [7.083, 6.896, 21.55], [6.764, 6.895, 19.523], [5.184, 8.694, 15.274], [1.873, 8.644, 23.517], [3.244, 8.642, 22.046], [1.189, 0.994, 14.856], [9.369, 8.612, 18.108], [4.685, 5.142, 23.568], [7.124, 8.643, 23.505], [8.163, 1.626, 19.818], [1.405, 10.471, 19.409], [1.787, 2.088, 16.389], [9.931, 8.641, 23.565], [4.356, 3.392, 21.756], [2.954, 5.109, 19.908], [5.832, 10.391, 23.138], [8.496, 8.642, 22.035], [4.927, 10.094, 18.238], [7.85, 10.307, 17.849], [5.034, 7.279, 18.268], [4.356, 6.891, 21.754], [3.243, 5.142, 22.047], [1.83, 10.398, 21.561], [2.826, 3.448, 17.86], [-0.088, 10.377, 17.875], [8.153, 3.538, 17.871], [8.915, 8.368, 16.077], [1.206, 2.42, 13.381], [7.365, 10.025, 15.319], [4.476, 7.008, 14.528], [8.792, 6.675, 15.057], [0.336, 1.64, 19.749], [2.383, 0.555, 17.743], [8.401, 3.547, 15.51], [1.622, 5.731, 15.79], [3.268, 10.121, 14.828], [3.899, 1.666, 16.115], [4.7, 3.477, 14.658], [1.946, 3.5, 15.006], [5.697, 8.689, 20.101], [8.067, 1.456, 12.135], [5.399, 7.411, 12.811], [0.118, 6.846, 14.207], [9.731, 5.023, 16.141]]}, "run_times": ["melt and quench of 2 cells with the learned potential PET-MAD, 64 runs (164 atoms): 2,154 to 6,388 s each on 4 vCPUs (AMD EPYC, Intel Xeon).", "r²SCAN relaxation, 127 runs (164 atoms): 113 to 1,072 s each on 16 vCPUs (AMD EPYC, Intel Xeon).", "HSE06 single point, 3 runs (164 atoms): 432 to 1,224 s each on 16 vCPUs (AMD EPYC, Intel Xeon)."]}